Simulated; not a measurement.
{"formula": "GdFe3(BO3)4", "space_group": "R32", "property": "a first look at the mean thermal expansion and, from orthorhombic up, each axis's", "method": {"name": "quasi-harmonic phonons in a learned potential, starting from the crystal as relaxed in r²SCAN+U (U = 2.5 eV on Fe)", "program": "the learned potential PET-OMat", "settings": {"potential": "PET-OMat"}, "in_general": "The potential, not DFT, relaxes the crystal, whose phonons are calculated with it pulled and pushed. Grüneisen's relation gives the expansion, at the volume of 0 K. A potential's phonons can change erratically with strain. Which axis expands most is often wrong. The potential gives the forces and stresses. Our own scripts relax the crystal and take its compliance and force constants by finite differences, phonopy interpolates those, and the scripts sum over the modes."}, "caution": "Some of these results are doubtful; see the notes after them.", "values": {"mean_linear_thermal_expansion_at_300_K_by_a_learned_potential_in_10⁻⁶/K": null, "mean_linear_thermal_expansion_from_300_to_1000_K_by_a_learned_potential_in_10⁻⁶/K": null, "mean_Grüneisen_parameter_at_300_K_by_a_learned_potential": null, "thermal_pressure_coefficient_at_300_K_by_a_learned_potential_in_MPa/K": null, "Reuss_bulk_modulus_at_300_K_by_a_learned_potential_in_GPa": null, "heat_capacity_at_constant_pressure_at_300_K_by_a_learned_potential_in_J/(K·mol_of_atoms)": null, "thermal_expansion_along_a_at_300_K_by_a_learned_potential_in_10⁻⁶/K": null, "thermal_expansion_along_b_at_300_K_by_a_learned_potential_in_10⁻⁶/K": null, "thermal_expansion_along_c_at_300_K_by_a_learned_potential_in_10⁻⁶/K": null}, "structure": {"cell": {"a": 9.578, "c": 7.6}, "sites": [["Gd", "3a", 0, 0, 0], ["Fe", "9d", 0.5488, 0, 0], ["B", "3b", 0, 0, 0.5], ["B", "9e", 0.4489, 0, 0.5], ["O", "9e", 0.5923, 0, 0.5], ["O", "9e", 0.8562, 0, 0.5], ["O", "18f", 0.0237, 0.2112, 0.1826]], "relaxed_in": "r²SCAN+U (U = 2.5 eV on Fe)", "starting_structure": "a measured one from the Crystallography Open Database"}, "notes_on_the_results": {"notes": ["Thermal expansion, quasi-harmonic to first order, in the learned potential PET-OMat, which learned PBE: not settled, since on a structure that the potential relaxed and DFT didn't, the crystal's phonons, averaged over its pulls and pushes, have an imaginary mode of 42i cm⁻¹ at q = (0, 1, 0.05), which has 80% of its kinetic energy on O. It may be unstable, or turn so under a slight strain, but a potential can also invent such a mode. Here q is in the reciprocal axes of the conventional cell."]}, "run_times": {"this_calculation": ["The learned potential PET-OMat, relaxation (20 atoms): 13 s on 4 vCPUs (AMD EPYC).", "The learned potential PET-OMat, relaxation, and quasi-harmonic phonons in supercells (20-atom unit cell): 4.2 min on 4 vCPUs (AMD EPYC).", "Together these used 18 vCPU-minutes."]}}